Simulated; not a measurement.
{"formula": "Mg2(PO4)Cl", "space_group": "Pna2_1", "property": "spontaneous polarisation and its reversal", "method": {"name": "r²SCAN, by the Berry phase along a path from a relaxed non-polar structure, at 0 K", "program": "The DFT code, with our own scripts for that structure, the path, the branch and the barrier", "known_error": "No measurement tests this route's polarisation, but those of 22 ferroelectric phases were typically 28% from the measured ones in our tests."}, "notes": ["The polarisation by this route is the change from the reference, a non-polar structure halfway to the reversed crystal, on the one branch that the Berry phase follows over 11 points of a path from there to the crystal, which are interpolated and not relaxed. It is the charge that this route carries, and one that moves other atoms, or turns whole molecules, can give another size or the opposite sign.", "The reference was relaxed with its symmetry held, and is given with its own axes, origin and order of sites.", "Of six far references that were found, DFT was given only the two that a learned potential, PET-OMat, chose after relaxing each itself. No value here is the potential's.", "References were sought only in the crystal's primitive cell. An antipolar order that needs a larger cell wasn't tried, and could lie far lower, even below the crystal.", "The remaining notes are on the crystal's structure and ground state.", "The gap in r²SCAN is typically 20 to 30% too narrow, by our tests."], "caution": "Some of these results are doubtful; see the notes after them.", "values": {"spontaneous_polarisation_μC_per_cm2": null, "switching_barrier_upper_bound_meV_per_atom": 93.7, "polar_well_depth_upper_bound_meV_per_atom": 75.2, "ideal_switching_field_upper_bound_MV_per_cm": null, "polarisation_by_this_route_μC_per_cm2": 36.5, "its_components_along_the_axes_μC_per_cm2": {"c": 36.5}, "quanta_between_branches_μC_per_cm2": {"c": 18.5}, "shifts_along_the_polarisation_Å": {"Mg1": 0.3, "Mg2": 0.33, "P": 0.06, "O1": 0.45, "O2": 0.44, "O3": -0.45, "O4": -0.44, "Cl": -0.89}, "reference_band_gap_eV": 5.55, "reference_energy_above_the_crystal_meV_per_atom": 75.2, "reference_structure": {"space_group": "Pnma", "cell": {"a": 9.476, "b": 5.195, "c": 8.216}, "sites": [["Mg", "4c", 0.0926, 0.25, 0.1775], ["Mg", "4c", 0.1092, 0.25, 0.5634], ["P", "4c", 0.3131, 0.25, 0.8903], ["O", "4c", 0.1901, 0.25, 0.7769], ["O", "4c", 0.2767, 0.25, 0.0713], ["O", "8d", 0.0858, 0.512, 0.3648], ["Cl", "4c", 0.3872, 0.25, 0.4859]]}}, "structure": {"cell": {"a": 10.961, "b": 7.913, "c": 4.812}, "sites": [["Mg", "4a", 0.1213, 0.0978, 0], ["Mg", "4a", 0.1276, 0.6644, 0.007], ["P", "4a", 0.167, 0.88, 0.4516], ["O", "4a", 0.0425, 0.8781, 0.2945], ["O", "4a", 0.1521, 0.8808, 0.7679], ["O", "4a", 0.2305, 0.0405, 0.3457], ["O", "4a", 0.2335, 0.7215, 0.3465], ["Cl", "4a", 0.0623, 0.3775, 0.2544]], "relaxed_in": "r²SCAN", "starting_structure": "a calculated one from the Materials Project"}, "ground_state": {"method": "r²SCAN", "program": "dft", "energy_above_hull_meV_per_atom": 3, "magnetic_order": "none"}, "notes_on_the_results": {"notes": ["Those differ slightly, which adds to the error of any difference between the runs, and can by itself fail a check.", "The polarisation is given as this route's and not as the crystal's, since another route gives a much larger one, and a strong field might favour that. On this route the covalently bonded groups keep their own atoms, while on that one they exchange atoms.", "The shifts of the crystal's sites run from the reference to the crystal, and are measured from the mean of the O atoms. The largest shift in any direction is 1.35 Å, of Cl.", "The path has a hump, 47% of the way from the crystal to the reference. It may be far smaller or absent on a better path, and another route could be easier. Without the hump, the barrier would be the reference's own height.", "No switching field is given, since on these unrelaxed paths it comes out higher for this route than for the one on which the groups exchange atoms.", "The path has a gap at every point that was calculated.", "Another reference, in space group Pnma, lies 297 meV per atom above the crystal. Its unrelaxed path's barrier is 297 meV per atom. By that route the polarisation would be 110 μC/cm² along +c, since other atoms end in other places, and so more or less charge is carried across the crystal.", "The search went on to far references, which take a large shear, or a shift of over 1.2 Å for some atom or 0.56 Å as a root mean square. Their paths' values are printed only for comparison, since a real crystal may well not switch by so long a route.", "A far one, in space group Pnma, lies 487 meV per atom above the crystal. Its unrelaxed path's barrier is 951 meV per atom, and it carries 74.3 μC/cm².", "A far one, in space group Pbcn, lies 1308 meV per atom above the crystal. It gives no polarisation, since it has no gap, or one under 0.15 eV, in r²SCAN (whose gaps are usually too narrow).", "References in which each separate covalent group keeps its own atoms were tried too."]}, "run_times": {"this_property": ["r²SCAN relaxation, 7 runs (32 atoms): from 8 s (32 k-points, 2 steps) to 70 s (45 k-points, 22 steps) on 16 vCPUs, summing to 3.2 min.", "r²SCAN single point, 3 runs (32 atoms): from 12 s (120 k-points) to 14 s (72 k-points) on 16 vCPUs (Intel Xeon), summing to 38 s.", "r²SCAN relaxation, 2 runs (32 atoms): 20 s (24 k-points, 2 steps) and 1.8 min (45 k-points, 14 steps) on 4 vCPUs (Intel Xeon).", "r²SCAN single point (32 atoms, 108 k-points): 2.0 min on 4 vCPUs (Intel Xeon).", "r²SCAN single point with band energies, 2 runs (32 atoms, 24 k-points): 40 s (bands at 8 k-points) and 82 s (bands at 55 k-points) on 4 vCPUs (Intel Xeon).", "r²SCAN single point with Berry-phase polarisation, 10 runs (32 atoms, 60 k-points): 89 s to 5.6 min each on 4 vCPUs (Intel Xeon), summing to 34 min.", "r²SCAN single point with Berry-phase polarisation, 11 runs (32 atoms, 60 k-points): 30 s to 1.9 min each on 4 vCPUs (Intel Xeon), summing to 10 min.", "r²SCAN single point with Berry-phase polarisation, 14 runs (32 atoms, 84 k-points): 6 to 43 s each on 16 vCPUs, summing to 4.0 min.", "r²SCAN single point with band energies, 5 runs (32 atoms): from 10 s (48 k-points, bands at 22 k-points) to 73 s (48 k-points, bands at 79 k-points) on 16 vCPUs, summing to 2.1 min.", "r²SCAN single point with band energies, 2 runs (32 atoms): 19 s (24 k-points, bands at 4 k-points) and 22 s (32 k-points, bands at 8 k-points) on 4 vCPUs (Intel Xeon).", "The learned potential PET-OMat, screening of polarisation-switching paths (32 atoms, 6 paths): 61 s on 4 vCPUs (Intel Xeon).", "Together these used 6.2 vCPU-hours."]}}